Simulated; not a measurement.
{"material": "amorphous Al₀.₉Ga₀.₁O₁.₅ on GaN", "family": "amorphous insulators on GaN and silicon carbide", "design": {"channel": "GaN", "host": "Al", "guest": "Ga", "share": 0.1, "nitrogen": 0}, "what": "one cell of amorphous Al₀.₉Ga₀.₁O₁.₅", "formula": "Al45Ga5O75", "method": "Quenched from the melt with the learned potential PET-MAD, which also gave the vibrations, and relaxed with its cell in r²SCAN (our DFT code). The gap with vibrations is from one snapshot, so its difference from the gap at rest is noisy. A gap is at Γ. It passes over one filled level for every 20 anions, and up to as many empty ones that are spread over fewer than ten atoms. Our DFT code is version 0.2.0, and VASP is version 6.6.1, in our patched build r10. PET-MAD gives forces in two ways, as the gradient of its energy and by a quicker direct prediction, which needn't agree with it. This cell was quenched with the gradient, and the glasses in the method's own check against measurements with the direct forces. The optical permittivity is from r²SCAN in VASP.", "check_against_measurements": {"summary": "Barriers for holes were compared with 18 photoemission values from three groups, mostly of simple oxides on GaN. A change of insulator within one group's values was 0.63 eV off, against 1.03 eV for predicting no change, but among the metal oxides alone it was hardly better than predicting no change. Barriers for electrons failed the same check (1.6 eV off, no better than no change), and oxynitrides, the interface's own dipole and the other properties are unchecked.", "properties": {"barrier for holes": {"bar": "missed, with an error in a change of 0.63 eV, where 0.5 was allowed and predicting no change gives 1.03", "least_change_taken_as_resolved": "0.65 eV"}}, "failed": {"barrier for electrons": "an error in a change of 1.63 eV, against a bar of 0.50 and 1.60 for predicting no change"}}, "known_limit": "Against 12 measured cases on GaN and SiC, ten of this method's conduction edges were within about 0.8 eV, as often high as low. MgO's was about 3 eV too low, and that of an oxide of Al and Ti 1.5 eV too high. So a change in the barrier for electrons between insulators was no better than predicting none.", "caveats": ["By our own rule, a cell is partly crystallised if its cations' strongest Bragg peak is over half a perfect crystal's. Glassy ones have 0.15 to 0.4 of it, and some lie between.", "The hybrid's gaps of these glasses can miss those of real films by about 2 eV either way. Silica's is 9.9 eV against a measured 8.9 (Afanas'ev and Stesmans, 2000), and MgO's barriers on GaN are 2.3 eV for holes and 0.1 for electrons, against a measured 1.2 and 2.8 (Supardan and colleagues, 2019)."], "quench_ps": 13.8, "partly_crystallised": false, "density_g_cm3": 3.36, "optical_permittivity_zz": 2.83, "gap_ev": {"r2scan": 4.064, "hse06": 5.18, "dielectric_dependent_pbe0": 6.987, "dielectric_dependent_pbe0_with_vibrations": 6.809}, "cations": {"Al": {"anions_around": 4.556, "median_bond_angstrom": 1.813}, "Ga": {"anions_around": 4.8, "median_bond_angstrom": 1.931}}, "largest_force_left_ev_angstrom": 0.036, "structure_from_learned_potential": {"lattice_angstrom": [[11.107, 0.0, 0.0], [0.0, 11.107, 0.0], [0.0, 0.0, 11.107]], "sites_fractional": [["O", 0.6369, 0.435, 0.9349], ["O", 0.1029, 0.7795, 0.3283], ["O", 0.1846, 0.376, 0.2462], ["O", 0.6932, 0.8375, 0.7449], ["Al", 0.2556, 0.6144, 0.5825], ["O", 0.0309, 0.559, 0.1937], ["Al", 0.5949, 0.5947, 0.9516], ["O", 0.5152, 0.197, 0.4161], ["Al", 0.8699, 0.5721, 0.1858], ["O", 0.4628, 0.8436, 0.6472], ["O", 0.5754, 0.6321, 0.7799], ["O", 0.9103, 0.9318, 0.2784], ["Al", 0.7773, 0.7902, 0.8697], ["O", 0.9765, 0.4942, 0.8548], ["Al", 0.4362, 0.0427, 0.403], ["O", 0.4641, 0.0822, 0.2441], ["Al", 0.2933, 0.0955, 0.6673], ["Al", 0.9129, 0.0148, 0.8533], ["Al", 0.4982, 0.5454, 0.4425], ["Al", 0.0882, 0.4327, 0.5606], ["Al", 0.3759, 0.8043, 0.5254], ["Ga", 0.0919, 0.4148, 0.924], ["Al", 0.9015, 0.0045, 0.5777], ["Al", 0.0939, 0.8516, 0.6583], ["O", 0.2787, 0.6691, 0.1556], ["Al", 0.1828, 0.1855, 0.466], ["Al", 0.6631, 0.8066, 0.1348], ["O", 0.7867, 0.3213, 0.4885], ["Al", 0.8616, 0.557, 0.4806], ["O", 0.1017, 0.3023, 0.0428], ["O", 0.0384, 0.0485, 0.1204], ["Al", 0.5009, 0.0379, 0.8458], ["O", 0.4176, 0.4158, 0.8334], ["O", 0.9647, 0.945, 0.7159], ["Ga", 0.1486, 0.9138, 0.0688], ["O", 0.9785, 0.5518, 0.5869], ["Al", 0.6926, 0.6766, 0.6795], ["Al", 0.4545, 0.7415, 0.7766], ["O", 0.6729, 0.8533, 0.2979], ["O", 0.2183, 0.9409, 0.7018], ["O", 0.575, 0.534, 0.1102], ["O", 0.6419, 0.3551, 0.2718], ["Al", 0.9614, 0.5974, 0.7433], ["Al", 0.6746, 0.3922, 0.5767], ["O", 0.1459, 0.0577, 0.3653], ["O", 0.6593, 0.3115, 0.7086], ["O", 0.3104, 0.9121, 0.115], ["O", 0.5051, 0.7583, 0.1509], ["O", 0.7369, 0.9486, 0.0949], ["O", 0.8265, 0.6679, 0.7717], ["O", 0.4003, 0.6446, 0.514], ["Al", 0.2999, 0.3647, 0.7421], ["Al", 0.9088, 0.2411, 0.5505], ["O", 0.5927, 0.0408, 0.7074], ["O", 0.5231, 0.4144, 0.5273], ["O", 0.0775, 0.7114, 0.7478], ["O", 0.7191, 0.1268, 0.3158], ["O", 0.9353, 0.2491, 0.2539], ["O", 0.7743, 0.9369, 0.5158], ["Ga", 0.0218, 0.3935, 0.2821], ["O", 0.5177, 0.0275, 0.0109], ["Al", 0.6641, 0.3942, 0.1023], ["Al", 0.6707, 0.0854, 0.0216], ["Al", 0.1274, 0.6867, 0.1958], ["O", 0.7339, 0.5402, 0.5781], ["Al", 0.1105, 0.1412, 0.0041], ["O", 0.1792, 0.3026, 0.8236], ["O", 0.3762, 0.2529, 0.6636], ["Al", 0.5615, 0.3401, 0.8368], ["O", 0.5606, 0.9708, 0.4679], ["O", 0.8191, 0.725, 0.1645], ["O", 0.6785, 0.7311, 0.9807], ["O", 0.3633, 0.3936, 0.0755], ["O", 0.044, 0.7952, 0.1066], ["O", 0.9394, 0.1127, 0.462], ["O", 0.5744, 0.188, 0.87], ["Ga", 0.7871, 0.291, 0.3194], ["O", 0.7694, 0.0822, 0.8875], ["Al", 0.6169, 0.9074, 0.6139], ["Al", 0.3619, 0.4968, 0.9634], ["Al", 0.2798, 0.932, 0.8507], ["Al", 0.2695, 0.4444, 0.3584], ["O", 0.5986, 0.621, 0.3461], ["O", 0.6447, 0.2207, 0.1041], ["O", 0.4058, 0.5101, 0.3158], ["Al", 0.366, 0.7653, 0.0564], ["Al", 0.2012, 0.6705, 0.843], ["O", 0.2352, 0.7903, 0.9369], ["Al", 0.9549, 0.8191, 0.3819], ["O", 0.8375, 0.1383, 0.6618], ["O", 0.059, 0.3172, 0.4475], ["Al", 0.6979, 0.9867, 0.3836], ["O", 0.2108, 0.534, 0.9246], ["O", 0.8934, 0.878, 0.9408], ["O", 0.4339, 0.8714, 0.8712], ["Al", 0.4916, 0.6101, 0.2166], ["Al", 0.8919, 0.8717, 0.1147], ["O", 0.213, 0.7737, 0.5471], ["Al", 0.6897, 0.7384, 0.4014], ["O", 0.1794, 0.5339, 0.4532], ["O", 0.2695, 0.154, 0.0882], ["Al", 0.6986, 0.153, 0.7544], ["O", 0.1473, 0.1585, 0.6267], ["O", 0.3521, 0.0757, 0.8129], ["Ga", 0.9908, 0.0854, 0.2894], ["O", 0.8495, 0.705, 0.4191], ["Al", 0.5816, 0.2, 0.2642], ["O", 0.327, 0.0973, 0.5099], ["O", 0.3156, 0.6675, 0.7336], ["O", 0.4312, 0.6404, 0.9556], ["Al", 0.3916, 0.0488, 0.1088], ["O", 0.1627, 0.0049, 0.9331], ["O", 0.8806, 0.4816, 0.3415], ["Al", 0.4286, 0.2753, 0.5157], ["Al", 0.2457, 0.3071, 0.1176], ["O", 0.0039, 0.1479, 0.8722], ["O", 0.6395, 0.7484, 0.5472], ["O", 0.2149, 0.4704, 0.6576], ["Al", 0.0649, 0.2234, 0.7469], ["O", 0.2923, 0.3117, 0.4427], ["O", 0.0252, 0.8921, 0.5098], ["O", 0.341, 0.8977, 0.4012], ["O", 0.8109, 0.4505, 0.1145], ["O", 0.9902, 0.3293, 0.6574], ["Al", 0.1793, 0.8945, 0.4142]]}, "structure_after_r2scan": {"lattice_angstrom": [[11.143, 0.02, 0.175], [0.02, 10.908, 0.162], [0.175, 0.162, 11.238]], "sites_fractional": [["O", 0.6363, 0.435, 0.9343], ["O", 0.1048, 0.7821, 0.329], ["O", 0.1867, 0.3767, 0.2477], ["O", 0.6973, 0.8395, 0.7401], ["Al", 0.257, 0.6171, 0.5835], ["O", 0.0273, 0.5589, 0.1988], ["Al", 0.5953, 0.5971, 0.9515], ["O", 0.5086, 0.1995, 0.4058], ["Al", 0.8661, 0.5698, 0.1866], ["O", 0.4629, 0.8454, 0.6479], ["O", 0.5755, 0.633, 0.7813], ["O", 0.9066, 0.9339, 0.2827], ["Al", 0.7786, 0.7909, 0.8654], ["O", 0.9756, 0.4889, 0.8521], ["Al", 0.4372, 0.0433, 0.3988], ["O", 0.4675, 0.0794, 0.2402], ["Al", 0.293, 0.0935, 0.668], ["Al", 0.9125, 0.0152, 0.853], ["Al", 0.4976, 0.5442, 0.4423], ["Al", 0.0906, 0.4353, 0.5593], ["Al", 0.3847, 0.8085, 0.5241], ["Ga", 0.0902, 0.4131, 0.9245], ["Al", 0.8989, 0.0034, 0.5796], ["Al", 0.0943, 0.8538, 0.6587], ["O", 0.2713, 0.6652, 0.1546], ["Al", 0.1831, 0.1829, 0.4675], ["Al", 0.6607, 0.8084, 0.1335], ["O", 0.7844, 0.3187, 0.4901], ["Al", 0.8617, 0.5557, 0.4804], ["O", 0.1044, 0.3029, 0.0467], ["O", 0.0405, 0.0526, 0.126], ["Al", 0.4985, 0.0343, 0.846], ["O", 0.4156, 0.4119, 0.8331], ["O", 0.965, 0.9465, 0.7167], ["Ga", 0.1481, 0.9176, 0.077], ["O", 0.978, 0.5544, 0.5835], ["Al", 0.694, 0.6775, 0.679], ["Al", 0.4518, 0.74, 0.7767], ["O", 0.6696, 0.8543, 0.2979], ["O", 0.2165, 0.9399, 0.708], ["O", 0.5846, 0.5362, 0.1094], ["O", 0.6445, 0.3565, 0.2657], ["Al", 0.9605, 0.594, 0.7397], ["Al", 0.6727, 0.3914, 0.5777], ["O", 0.1489, 0.0572, 0.3668], ["O", 0.6588, 0.3135, 0.7119], ["O", 0.3094, 0.9087, 0.1134], ["O", 0.5033, 0.7568, 0.1512], ["O", 0.7374, 0.9522, 0.095], ["O", 0.8259, 0.6655, 0.7698], ["O", 0.4029, 0.6455, 0.515], ["Al", 0.3008, 0.3628, 0.7423], ["Al", 0.9119, 0.2441, 0.5496], ["O", 0.5915, 0.0433, 0.7068], ["O", 0.5243, 0.4102, 0.5255], ["O", 0.0776, 0.7083, 0.7451], ["O", 0.7198, 0.1298, 0.3146], ["O", 0.9369, 0.2517, 0.2578], ["O", 0.7719, 0.9421, 0.5165], ["Ga", 0.0226, 0.3951, 0.2842], ["O", 0.5175, 0.0197, 0.0102], ["Al", 0.6707, 0.394, 0.0983], ["Al", 0.6666, 0.0867, 0.016], ["Al", 0.1236, 0.6874, 0.1986], ["O", 0.7345, 0.5396, 0.58], ["Al", 0.1096, 0.1439, 0.0037], ["O", 0.1777, 0.2987, 0.8245], ["O", 0.3745, 0.2521, 0.6599], ["Al", 0.5619, 0.3406, 0.8404], ["O", 0.5598, 0.9726, 0.4679], ["O", 0.8128, 0.7239, 0.1634], ["O", 0.6768, 0.7354, 0.978], ["O", 0.3665, 0.3927, 0.0768], ["O", 0.0396, 0.7978, 0.1113], ["O", 0.9445, 0.1135, 0.4648], ["O", 0.5738, 0.1847, 0.8732], ["Ga", 0.7863, 0.2959, 0.3218], ["O", 0.7677, 0.0802, 0.884], ["Al", 0.618, 0.9108, 0.6123], ["Al", 0.3597, 0.4943, 0.9611], ["Al", 0.277, 0.931, 0.8539], ["Al", 0.2689, 0.4482, 0.3555], ["O", 0.6034, 0.6175, 0.3466], ["O", 0.6432, 0.2214, 0.0996], ["O", 0.409, 0.5117, 0.3175], ["Al", 0.3637, 0.7604, 0.057], ["Al", 0.1978, 0.6712, 0.8422], ["O", 0.2323, 0.7871, 0.9372], ["Al", 0.9572, 0.8217, 0.386], ["O", 0.8371, 0.1387, 0.6615], ["O", 0.0555, 0.3233, 0.4483], ["Al", 0.6999, 0.9864, 0.3821], ["O", 0.2095, 0.5314, 0.9239], ["O", 0.8927, 0.8751, 0.9401], ["O", 0.4317, 0.8693, 0.871], ["Al", 0.5026, 0.6061, 0.2183], ["Al", 0.8879, 0.8719, 0.1157], ["O", 0.218, 0.7804, 0.547], ["Al", 0.6904, 0.7365, 0.401], ["O", 0.1835, 0.5394, 0.4537], ["O", 0.2723, 0.1521, 0.0897], ["Al", 0.6984, 0.1522, 0.7535], ["O", 0.1477, 0.1596, 0.6279], ["O", 0.3513, 0.0757, 0.8116], ["Ga", 0.9917, 0.0866, 0.2931], ["O", 0.8499, 0.7063, 0.4176], ["Al", 0.5838, 0.2007, 0.2584], ["O", 0.3275, 0.0941, 0.5109], ["O", 0.3152, 0.666, 0.7341], ["O", 0.4315, 0.6381, 0.9574], ["Al", 0.3935, 0.0461, 0.1104], ["O", 0.1629, 0.007, 0.9378], ["O", 0.8718, 0.4811, 0.3414], ["Al", 0.4255, 0.273, 0.5115], ["Al", 0.2468, 0.3058, 0.1204], ["O", 0.0014, 0.1489, 0.8754], ["O", 0.6402, 0.7489, 0.5467], ["O", 0.2149, 0.4694, 0.6564], ["Al", 0.0638, 0.2243, 0.7475], ["O", 0.289, 0.3133, 0.4436], ["O", 0.0222, 0.8873, 0.5137], ["O", 0.347, 0.8974, 0.3962], ["O", 0.8175, 0.4487, 0.11], ["O", 0.9899, 0.3301, 0.6568], ["Al", 0.1855, 0.8912, 0.4132]]}, "run_times": ["r²SCAN and HSE06 on the channel's crystal in our DFT code (4 atoms): 11 s on 16 vCPUs (Intel Xeon).", "melt and quench of the insulator on the channel with PET-MAD, 10 runs (307 atoms): 750 to 2,864 s each on 16 vCPUs (AMD EPYC, Intel Xeon).", "r²SCAN relaxation of the stack in our DFT code, 10 runs (397 atoms): 287 to 621 s each on 16 vCPUs (AMD EPYC, Intel Xeon).", "melt, quench and vibrations of the glass with PET-MAD, on its energy's gradient, 6 runs (125 atoms): 6,760 to 6,919 s each on 4 vCPUs (AMD EPYC).", "r²SCAN relaxation of the glass in our DFT code, 6 runs (125 atoms): 109 to 301 s each on 16 vCPUs (AMD EPYC).", "levels of the glass in our DFT code, once with HSE06 and twice with dielectric-dependent PBE0, 6 runs (125 atoms): 171 to 451 s each on 16 vCPUs (AMD EPYC, Intel Xeon)."]}